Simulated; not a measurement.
{"formula": "HfTi2Ir3", "space_group": "P4/mmm", "property": "relaxed structure and formation energy", "method": {"name": "r²SCAN", "program": "dft", "known_error": "On alloys and other crystals with few anions or none in our tests, it missed measured formation enthalpies by 0.05 eV per atom and volumes by 1.5% on average. Its competing phases and elements may have used any of our builds. Put on one zero, their energies agreed within 0.13 meV per atom in nine of ten, but about one magnetic run in fifty ended in another state."}, "notes": ["A learned potential took the relaxation's first steps, and DFT finished it. No distortion of lower symmetry was looked for, except any that an order of spins or orbitals brings, so the crystal may be unstable against one.", "The values with spin–orbit coupling rest on a further run, with no atom moved. All the others leave it out.", "The hull is built from a list of measured and predicted phases of these elements, in the same method. Most of those were relaxed by a learned potential and then loosely by DFT, which in a few left the potential's cell as it was.", "In our tests the cohesive energies of 22 transition metals missed by 0.4 eV per atom on average, and a compound carries its elements' errors in proportion.", "The states at the Fermi level are averaged over about 0.1 eV.", "A label such as Ir1 counts that element's sites, in the structure's order.", "The formation energy is relative to hcp Hf, ω-Ti (lower in r²SCAN than its usual form) and fcc Ir.", "Our list of phases has no other structure of this formula, so none was compared."], "values": {"formation_energy_eV_per_atom": -0.951, "energy_above_hull_meV_per_atom": 48, "cohesive_energy_eV_per_atom": 7.14, "band_gap_eV": 0.0, "states_at_fermi_level_per_eV_per_atom": 0.67, "unenhanced_sommerfeld_coefficient_mJ_per_K2_per_mol_of_atoms": 1.57, "density_g_per_cm3": 15.1, "volume_Å3_per_atom": 15.6, "magnetic_order": "none", "formation_energy_with_spin_orbit_eV_per_atom": -0.946, "band_gap_with_spin_orbit_eV": 0.0, "states_at_fermi_level_with_spin_orbit_per_eV_per_atom": 0.69, "dimensions_of_bonding": 3, "is_polar": false, "nearest_neighbours_Å": {"Ti–Ir": 2.64, "Hf–Ir": 2.89}, "neighbours": {"Hf": "8 Ir at 2.89 Å, 4 Hf at 2.99 Å and 2 Ti at 3.56 Å", "Ti": "8 Ir (4 at 2.64 and 4 at 2.70 Å), 5 Ti (4 at 2.99 and 1 at 3.36 Å) and 1 Hf at 3.56 Å", "Ir1": "8 Ti at 2.70 Å and 4 Ir at 2.99 Å", "Ir2": "4 Ti at 2.64 Å, 4 Hf at 2.89 Å and 4 Ir at 2.99 Å"}, "lowest_mixture_of_other_formulas": [{"formula": "TiIr", "space_group": "Cmmm", "share_of_atoms": 0.5, "formation_energy_eV_per_atom": -0.957, "structure_is_from": "OQMD"}, {"formula": "Hf2TiIr3", "space_group": "Immm", "share_of_atoms": 0.5, "formation_energy_eV_per_atom": -1.041, "structure_is_by_analogy": true}], "energy_above_that_mixture_meV_per_atom": 48}, "structure": {"cell": {"a": 2.99, "c": 10.466}, "sites": [["Hf", "1a", 0, 0, 0], ["Ti", "2g", 0, 0, 0.3397], ["Ir", "1d", 0.5, 0.5, 0.5], ["Ir", "2h", 0.5, 0.5, 0.1884]], "relaxed_in": "r²SCAN", "before_relaxation": {"source": "a calculated one from the Alexandria database", "space_group": "P4/mmm", "cell": {"a": 2.996, "c": 10.574}, "sites": [["Hf", "1a", 0, 0, 0], ["Ti", "2g", 0, 0, 0.34], ["Ir", "1d", 0.5, 0.5, 0.5], ["Ir", "2h", 0.5, 0.5, 0.1874]]}}, "notes_on_the_results": {"notes": ["No lower state came from starting with parallel or opposed spins."]}, "run_times": {"relaxation_and_ground_state": ["The learned potential PET-MAD, first guess at the structure, which DFT may not use (6 atoms): 13 s on 4 vCPUs (AMD EPYC).", "r²SCAN single point, 13 runs: from 6 s (6 atoms, 324 k-points, light settings) to 30 s (12 atoms, 200 k-points, spin-polarised, light settings) on 4 vCPUs (AMD EPYC), summing to 3.4 min.", "r²SCAN relaxation (6 atoms, 392 k-points, 6 steps): 19 s on 4 vCPUs (AMD EPYC).", "r²SCAN relaxation (6 atoms, 972 k-points, 5 steps): 12 s on 16 vCPUs (AMD EPYC).", "r²SCAN single point with band energies (6 atoms, 486 k-points, bands at 241 k-points): 20 s on 4 vCPUs (AMD EPYC).", "r²SCAN single point with density of states (6 atoms, 200 k-points, 1,600-point k-mesh for the density of states): 15 s on 4 vCPUs (AMD EPYC).", "r²SCAN+SOC single point with density of states (6 atoms, 200 k-points, 1,600-point k-mesh for the density of states): 14 s on 16 vCPUs (AMD EPYC).", "Together these used 25 vCPU-minutes."]}}